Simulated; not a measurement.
{"formula": "Sc6Mn2Ga", "space_group": "Immm", "property": "plasma frequency and Fermi velocity", "method": {"name": "r²SCAN", "program": "The DFT code and BoltzTraP2 26.3.1", "known_error": "In our tests on 28 metals, its plasma frequencies missed the measured ones by 13% in the median and were mostly too high, most of all in the magnets Fe and FeSn, at 1.7 and 2.6 times the measured."}, "notes": ["BoltzTraP2 interpolated the bands from 677 irreducible k-points. The sums over the Fermi surface are at 300 K, without spin–orbit coupling. The plasma frequency is Drude's, unscreened. All electrons are taken to have one mean free path λ, which isn't calculated. Correlations that make electrons heavier are left out.", "These are the figures of the magnetic order that is given, and can change much with that order.", "The remaining notes are on the crystal's structure and ground state.", "r²SCAN can give a metal moments that are too large, or that the real one lacks, and can choose the wrong order."], "caution": "The crystal's structure or ground state is in some doubt; see the notes after the results.", "structure": {"cell": {"a": 8.887, "b": 9.18, "c": 9.245}, "sites": [["Sc", "8l", 0, 0.2123, 0.1744], ["Sc", "8m", 0.3, 0, 0.2485], ["Sc", "8n", 0.3218, 0.2738, 0], ["Mn", "4e", 0.1449, 0, 0], ["Mn", "4i", 0, 0, 0.3677], ["Ga", "2b", 0, 0.5, 0.5], ["Ga", "2d", 0.5, 0, 0.5]], "relaxed_in": "r²SCAN", "starting_structure": "a calculated one from the Alexandria database"}, "values": {"plasma_frequency_eV": 1.43, "rms_fermi_velocity_1e5_m_per_s": 1.39, "resistivity_times_mean_free_path_1e-16_ohm_m2": 38.4, "lowest_plasma_frequency_eV": 1.22, "highest_plasma_frequency_eV": 1.53, "resistivity_times_mean_free_path_along_best_axis_1e-16_ohm_m2": 32.3, "resistivity_times_mean_free_path_along_worst_axis_1e-16_ohm_m2": 48.4, "spin_polarisation_of_current_percent": 23}, "ground_state": {"method": "r²SCAN", "program": "dft", "energy_above_hull_meV_per_atom": 66, "magnetic_order": "ferromagnetic", "kind_of_order_is_decided_in_this_method": false}, "notes_on_the_results": {"notes": ["The plasma frequency is 1.53 eV along b, 1.52 along c and 1.22 along a, with a root mean square of 1.43.", "The resistivity times λ is 32.3 × 10⁻¹⁶ Ω m² along b, 37.8 along c and 48.4 along a, with a harmonic mean of 38.4.", "The mean plasma frequency is 1.12 eV for the majority spin and 0.89 eV for the minority spin, which add in squares. In these sums the two spins have 0.30 and 0.55 states per eV and atom, with root-mean-square velocities of 1.85 and 1.07 × 10⁵ m/s. With one relaxation time, the current's spin polarisation is 23%, in favour of the majority spin.", "The remaining notes are on the crystal's structure and ground state.", "The magnetic order is undecided, since the lowest states are too close to rank with confidence."]}, "run_times": {"this_property": ["r²SCAN single point with band energies, 8 runs (18 atoms, 256 k-points, spin-polarised): from 61 s (bands at 338 k-points) to 5.5 min (bands at 320 k-points) on 16 vCPUs, summing to 20 min.", "BoltzTraP2, band interpolation and Boltzmann transport, 4 runs (18 atoms): from 6 s (21 bands, 38 irreducible k-points) to 11 s (22 bands, 677 irreducible k-points) on 4 vCPUs (AMD EPYC), summing to 29 s.", "Together these used 5.3 vCPU-hours."]}}